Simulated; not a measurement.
{"formula": "Er2(C2O4)(HPO3)2·4H2O", "space_group": "P-1", "property": "lattice thermal conductivity", "of": {"temperature_K": 300}, "method": {"name": "the phonons' Boltzmann equation with three-phonon, four-phonon and isotope scattering, and wave-like tunnelling between branches, on forces from r²SCAN", "program": "Our DFT code, phono3py 4.13 and FourPhonon 1.3, with our own scripts for the force constants", "known_error": "In our tests near 300 K, some in PBEsol, crystals that were too anharmonic for this method or had imaginary modes came out at 0.3 to 4 times the measured value."}, "notes": ["An element's sites are numbered in the order in which the structure lists them.", "Wavevectors q are in the reciprocal axes of the conventional cell.", "Our tests of these vibrations against measurement had no crystal with a partly filled 4f shell in the core.", "The remaining notes are on the crystal's structure and ground state.", "Er is calculated as trivalent, with its 4f electrons held in the core, so their moment and levels are left out. Its PAW file is pslibrary's, regenerated with an added f projector that was set by agreement with VASP.", "The gap in r²SCAN is usually too narrow, but the 4f levels that are left out, above all Pr's and Tb's, can really lie inside a wide gap, and make the real one narrower still."], "caution": "Some of these results are doubtful; see the notes after them.", "structure": {"cell": {"a": 6.395, "b": 6.801, "c": 7.5, "alpha": 110.76, "beta": 94.67, "gamma": 91}, "sites": [["Er", "2i", 0.1228, 0.2211, 0.4338], ["H", "2i", 0.1655, 0.5162, 0.8169], ["H", "2i", 0.275, 0.3202, 0.8519], ["H", "2i", 0.391, 0.7094, 0.2957], ["H", "2i", 0.5465, 0.152, 0.9314], ["H", "2i", 0.5435, 0.7628, 0.8722], ["C", "2i", 0.0646, 0.9074, 0.0011], ["P", "2i", 0.3327, 0.747, 0.4794], ["O", "2i", 0.0597, 0.7553, 0.8448], ["O", "2i", 0.1642, 0.9227, 0.1559], ["O", "2i", 0.1796, 0.5671, 0.4702], ["O", "2i", 0.1987, 0.9428, 0.5371], ["O", "2i", 0.2002, 0.3688, 0.7567], ["O", "2i", 0.4229, 0.212, 0.9926], ["O", "2i", 0.4672, 0.2289, 0.3897]], "relaxed_in": "r²SCAN", "starting_structure": "a measured one from the Crystallography Open Database"}, "values": {"conductivity_W_per_m_K": null}, "ground_state": {"method": "r²SCAN", "program": "our DFT code", "energy_above_hull_meV_per_atom": 114, "magnetic_order_without_4f_moments": "none"}, "notes_on_the_results": {"notes": ["The conductivity isn't settled, since the calculation gives its phonons a mean width of 36.9% of their frequencies, counting none as over 100%, which is too wide for the method, whose limit is 8%. That width may be the method's error, since the crystal has stiff bonds, with phonons up to 3698 cm⁻¹, and where such bonds swing, as in a molecular ion, this method can overstate four-phonon scattering. Without four-phonon scattering, whose calculated rates are unsure once they are so high, the mean width would be 4.2%. The fitted force constants give no imaginary phonon.", "The solution itself came to 1.33 W/(m K), as a mean over directions. That and the figures below may be far off, and count as no values. In our tests, crystals that were too anharmonic mostly came out at 0.4 to 0.9 times their measured conductivities, but CuI at 4 times. The force constants were fitted to the forces in 142 randomly displaced supercells, with Born charges found by perturbation theory in our DFT code with r²SCAN.", "By direction, the solution came to 1.26 W/(m K) along a, 1.07 along b and 1.60 along c, and its principal values are 0.80, 1.51 and 1.68. The lowest lies 38° from b.", "The heat capacity is 2.24 MJ/(m³ K). In displacements as large as classical thermal motion's, the cubic forces are 15% of the harmonic ones. The strongest bonds set that figure, which says little of a loosely held atom. Over all the modes, most of which carry little heat, the phonons' widths are on average 36.9% of their frequencies, and would be 4.2% without four-phonon scattering. Four-phonon collisions make 56% of the scattering of those that carry the heat.", "Half of the heat is carried by phonons below 41 cm⁻¹, and nine tenths below 165, in a spectrum that reaches 3698 and whose widest gap runs from 2544 to 3369. Half is carried by free paths of over 6.1 nm, in modes that hold 0.42% of the heat capacity. Half is carried by phonons that are faster than 2.5 km/s, and half by those that live longer than 2.4 ps. These medians follow whichever modes still carry the heat, so more scattering can raise them. Those figures are of the mean over directions. In the worst one, half of the heat is carried by modes that hold 0.30% of the heat capacity, and the carriers' velocities have a median component that way of 1.7 km/s, and their lifetimes a median of 2.2 ps. In the best, those are 0.16%, 2.0 km/s and 3.6 ps.", "By frequency, in steps of 50 cm⁻¹ from zero, the shares of the heat are 66, 18, 4, 5, 2 and 2%, with 3% above 300. By branch, counted from the lowest at each wavevector, the first 6 carry 35, 37, 9, 2, 1 and 1%, and the other 84 together 16%.", "These are the 8 modes with the largest shares of the heat on this mesh of 175 wavevectors, each with its number of equivalent wavevectors, its frequency, speed and lifetime, and their joint share: branch 1 at q = (1/7, 0, 0), ×2, 18 cm⁻¹, 2.9 km/s, 13 ps, 7.3%; branch 2 at q = (0, 0, 1/5), ×2, 25 cm⁻¹, 2.5 km/s, 12 ps, 6.7%; branch 1 at q = (0, 1/5, −1/5), ×2, 27 cm⁻¹, 2.4 km/s, 10 ps, 5.3%; branch 2 at q = (1/7, 0, 0), ×2, 21 cm⁻¹, 2.9 km/s, 10 ps, 5.3%; branch 2 at q = (0, 1/5, 0), ×2, 30 cm⁻¹, 2.8 km/s, 6.0 ps, 4.5%; branch 2 at q = (1/7, 0, −1/5), ×2, 35 cm⁻¹, 3.1 km/s, 5.1 ps, 3.8%; branch 2 at q = (1/7, −1/5, 0), ×2, 43 cm⁻¹, 3.1 km/s, 2.9 ps, 2.2%; branch 2 at q = (1/7, 1/5, −1/5), ×2, 44 cm⁻¹, 3.4 km/s, 2.3 ps, 1.9%. The modes nearest Γ also stand for the longer waves that the mesh misses, so their shares, and those of the lowest frequencies, depend on the mesh. The four-phonon rates are sampled at random, so the lifetime and share of a mode that is scattered mostly that way can be far off.", "It would be 70% higher without four-phonon scattering, the same with one isotope of each element, and the same by relaxation times, which treat every collision as resisting the flow. Tunnelling between modes gives 75% of it, or 0.99 W/(m K), which is left out of the shares of the heat above. Our own correction for the longest sound waves, which phono3py's mesh samples poorly, gives 6% of the conductivity. In grains of 100 nm, whose walls scatter every phonon, it is 1.29 W/(m K), or 97% as much. That includes 0.99 W/(m K) of tunnelling, which was calculated again with the walls' scattering added to the modes' widths. Of the heat in those grains, tunnelling aside, half is carried below 44 cm⁻¹ and nine tenths below 177, and the lowest three branches carry 78%. With tunnelling, the conductivity within such a grain is 1.22 W/(m K) along a, 1.04 along b and 1.56 along c. Tunnelling isn't calculated again for the mean values without four-phonon scattering and with one isotope of each element, but is held at 0.99 W/(m K).", "By the fitted force constants, the lowest optical mode at Γ is 65 cm⁻¹, with 83% of its kinetic energy on O (29% on O1 and 19% on O2); and the lowest mode of the waves that double the cell, at q = (0, 0, 1/2), is 29 cm⁻¹, with 63% of its kinetic energy on Er, 26% on O and 11% on P. Under 40 cm⁻¹ the fit can be off by tens of cm⁻¹, and can hide a weak instability. A mode can be low because its atoms are heavy, so these shares needn't show which atom is held most loosely.", "At 300 K its phonons are strongly damped. Heat then also shifts their frequencies, which is left out, and can change the value by a third or more. The widths and the four-phonon share may be too high, and the conductivity too low, since the crystal has stiff bonds, with phonons up to 3698 cm⁻¹, and where such bonds swing, as in a molecular ion, this method can overstate four-phonon scattering. The 4f levels of Er, which scatter phonons and hold heat in a real crystal, are left out. Hydrogen's zero-point motion is large, and its effect on the force constants is left out. In our test, r²SCAN gave LiH 1.5 times its measured conductivity, and NaH 3 times a pressed pellet's.", "A separate calculation of its harmonic spectrum, by frozen waves, found no imaginary mode at its own wavevectors."]}, "run_times": {"this_property": ["Drawing of randomly displaced supercells: 7 s on 4 vCPUs (AMD EPYC).", "Our DFT code, r²SCAN single point, 144 runs: from 4 s (90 atoms, 4 k-points) to 41 s (150 atoms, 9 k-points) on 16 vCPUs, summing to 30 min.", "Our DFT code, r²SCAN single point, 2 runs (90 atoms, 2 k-points): 16 to 17 s each on 4 vCPUs (Intel Xeon).", "Our DFT code, r²SCAN DFPT permittivity and Born charges with their ground state (30 atoms, 36 k-points): 2.3 min on 16 vCPUs (Intel Xeon).", "phono3py and FourPhonon, phonon Boltzmann transport with three-phonon scattering and randomly sampled four-phonon processes, after a fit of force constants to given forces (30 atoms, 175 three-phonon q-points): 32 min on 32 vCPUs (AMD EPYC).", "Together these used 26 vCPU-hours."]}}